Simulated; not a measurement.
{"formula": "HfRuAl5", "space_group": "P4/mmm", "property": "orbital make-up of the electronic states", "method": {"name": "r²SCAN, with Löwdin's projections of the states", "program": "our DFT code", "known_error": "In our tests on 61 crystals, our DFT code and VASP agreed within 0.05 eV on a centre and 1 point on a share nine times in ten, but another choice of orbitals often changes a share by 10 to 60% of itself, and typically moves a centre by 0.1 eV, or by 0.3 for an early metal's d and 0.7 for a metal's p."}, "notes": ["Our DFT code projects the states on free atoms' orbitals, made orthogonal by Löwdin's method, and our own script averages over energy, so counts and shares are approximate.", "A shell's centre is the mean energy of the middle 80% of its filled states, over all its element's atoms, and its marks are the means around their 10% and 90% points. Its count includes its share of the bonds, so a formally empty shell has one too.", "Energies are from the Fermi level, and states are counted down to −12 eV, or −17 for Hf 5d and Al 3p. A shell may have gaps between its marks, so its centre is a mean and needn't be a level. Weight in a distant band can pull a mark far out, and the centre too.", "Densities of states are of both spins, and are converged to about 5%, except beside narrow peaks and in dips. Those at the Fermi level are averaged over about 0.1 eV, so beside a steep edge they take in its tail.", "The rest of the states lies in shells that aren't named, such as most elements' outer s, or in no orbital, as between the atoms. Most metals' empty p shells aren't projected on, so their neighbours' counts and shares take in part of that weight.", "These states are calculated without spin–orbit coupling, which would split Hf 5d."], "structure": {"cell": {"a": 4.165, "c": 6.74}, "sites": [["Hf", "1a", 0, 0, 0], ["Ru", "1b", 0, 0, 0.5], ["Al", "1c", 0.5, 0.5, 0], ["Al", "4i", 0, 0.5, 0.2994]], "relaxed_in": "r²SCAN", "starting_structure": "a calculated one from the Alexandria database"}, "values": {"filled_shells": {"Hf 5d": {"electrons_per_atom": 3.4, "centre_eV": -2.74, "lower_mark_eV": -6.0, "upper_mark_eV": -0.6}, "Ru 4d": {"electrons_per_atom": 7.8, "centre_eV": -2.82, "lower_mark_eV": -4.9, "upper_mark_eV": -1.0}, "Al 3p": {"electrons_per_atom": 2.0, "centre_eV": -3.81, "lower_mark_eV": -7.7, "upper_mark_eV": -1.0}}, "states_at_the_fermi_level_per_eV_per_atom": 0.35, "mean_states_per_eV_per_atom_in_ranges_from_the_fermi_level": {"−1.5 to 0 eV": 0.37, "−0.3 to 0 eV": 0.36, "0 to 0.3 eV": 0.29, "0 to 1.5 eV": 0.38}, "shares_at_the_fermi_level_percent": {"Al 3p": 42, "Hf 5d": 25, "Ru 4d": 24, "the rest": 9}, "states_at_the_fermi_level_per_eV_per_atom_of_its_element": {"Hf 5d": 0.61, "Ru 4d": 0.58, "Al 3p": 0.2}}, "ground_state": {"method": "r²SCAN", "program": "our DFT code", "energy_above_hull_meV_per_atom": 52, "magnetic_order": "none"}, "notes_on_the_results": {"notes": ["Within 1.5 eV of the Fermi level the density of states, per eV and atom and averaged over about 0.1 eV, is highest (0.62) at the upper end of that range. Within 1.5 eV of the Fermi level it is lowest (0.27) at +0.20 eV."]}, "run_times": {"this_property": ["Our DFT code, r²SCAN single point with density of states (7 atoms, 486 k-points, 2,560-point k-mesh for the density of states): 28 s on 4 vCPUs (AMD EPYC)."]}}